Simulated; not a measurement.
{"formula": "NbPt12In3", "space_group": "P4/mmm", "property": "electric field gradients and quadrupole couplings", "method": {"name": "r²SCAN", "program": "dft", "known_error": "These runs use's own PAW data, which differ from the ground state's."}, "notes": ["The gradients are for atoms at rest. Vzz is the tensor's principal value of largest size. A coupling is the size of eQVzz/h, for the isotope's tabulated quadrupole moment Q (Stone, IAEA, INDC(NDS)-0833, 2021). A site's number counts its element's sites in the structure's order.", "Spin–orbit coupling is left out, which can move the gradients at and beside Pt and In. In our tests it moved some heavy elements' by next to nothing, and Bi's in Bi₂Se₃ by over half."], "caution": "Some of these results are doubtful; see the notes after them.", "values": {"sites": {"Nb": {"Vzz_1e21_V_per_m2": 0.09, "asymmetry": 0.0, "isotope": "93Nb", "quadrupole_coupling_size_MHz": 0.68, "highest_NQR_line_MHz": 0.113}, "Pt1": {"Vzz_1e21_V_per_m2": -8.23, "asymmetry": 0.0, "Vzz_axis": "along c"}, "Pt2": {"Vzz_1e21_V_per_m2": -8.82, "asymmetry": 0.0, "Vzz_axis": "along c"}, "Pt3": {"Vzz_1e21_V_per_m2": -11.1, "asymmetry": 0.0, "Vzz_axis": "along c"}, "Pt4": {"Vzz_1e21_V_per_m2": -10.5, "asymmetry": 0.19, "Vzz_axis": "at right angles to c"}, "Pt5": {"Vzz_1e21_V_per_m2": -11.1, "asymmetry": 0.11, "Vzz_axis": "at right angles to c"}, "In1": {"Vzz_1e21_V_per_m2": null}, "In2": {"Vzz_1e21_V_per_m2": 1.09, "asymmetry": 0.0, "isotope": "115In", "quadrupole_coupling_size_MHz": 20.3, "highest_NQR_line_MHz": 3.38}}}, "structure": {"cell": {"a": 4.006, "c": 15.991}, "sites": [["Nb", "1a", 0, 0, 0], ["Pt", "1c", 0.5, 0.5, 0], ["Pt", "1d", 0.5, 0.5, 0.5], ["Pt", "2h", 0.5, 0.5, 0.2464], ["Pt", "4i", 0, 0.5, 0.1187], ["Pt", "4i", 0, 0.5, 0.3745], ["In", "1b", 0, 0, 0.5], ["In", "2g", 0, 0, 0.2514]], "relaxed_in": "r²SCAN", "starting_structure": "a calculated one from the Alexandria database"}, "ground_state": {"method": "r²SCAN", "program": "dft", "energy_above_hull_meV_per_atom": 0, "magnetic_order": "none"}, "notes_on_the_results": {"notes": ["In 10²¹ V/m², Vzz comes out as +0.15 (asymmetry 0.00) at In1. That isn't given as a value, since it changes much with the k-points.", "By Löwdin's projections in the DFT code, Pt3's d orbitals hold 9.06 electrons, and dxy + dx²−y² − (dxz + dyz)/2 − dz² is +0.05, with z along the axis of Vzz; Pt4's d orbitals hold 8.97 electrons, and dxy + dx²−y² − (dxz + dyz)/2 − dz² is −0.01, with z along the axis of Vzz; Pt5's d orbitals hold 9.03 electrons, and dxy + dx²−y² − (dxz + dyz)/2 − dz² is +0.06, with z along the axis of Vzz. These counts move charge from anions to cations, so they compare only between sites with like neighbours, and to about 0.03 electron. A positive imbalance makes Vzz more positive, but uneven p orbitals, which aren't counted, often outweigh it.", "The gradient at Pt1, Pt2, Pt3, Pt4 and Pt5 is what is left of large parts that cancel.", "At Nb and In2, a coarser mesh of k-points may change the gradient by up to a quarter, or by 0.04 × 10²¹ V/m² where it is small.", "We haven't compared a gradient at Pt1, Pt2, Pt3, Pt4 and Pt5 with measurement, so the known error doesn't cover it."]}, "run_times": {"this_property": ["r²SCAN single point with electric field gradients (16 atoms, 726 k-points): 1.9 min on 4 vCPUs (Intel Xeon).", "r²SCAN single point with electric field gradients on a coarser k-mesh as a check (16 atoms, 324 k-points): 77 s on 4 vCPUs (Intel Xeon).", "r²SCAN single point (16 atoms, 864 k-points): 22 s on 16 vCPUs (AMD EPYC).", "Together these used 19 vCPU-minutes."]}}